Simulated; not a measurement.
{"formula": "Tl9AmSe6", "space_group": "I4/m", "property": "magnetic ground state among collinear orders", "method": {"name": "r²SCAN+rVV10", "program": "dft", "known_error": "On compounds of Ce, Yb and the actinides in our tests, it told rightly whether a magnet has a net moment or is an antiferromagnet in 29 of 41, and gave moments to 30 of 43 that have no magnetic order."}, "notes": ["The moments are spins alone, and a site's is that within a sphere whose radius is about 0.4 of its atom's shortest bond.", "A label such as Se1 counts that element's sites, in the structure's order.", "The values with spin–orbit coupling rest on a further run, with no atom moved and the spins started along c. All the others leave it out.", "Nearly all the compounds of Am from which the hull is built are copies of like elements' compounds, so a missing competing phase is likelier than usual.", "A partly filled 5f shell has several states in r²SCAN, and a calculation can end in one that is up to 0.1 eV per atom above the lowest, with another gap and another ranking of the magnetic orders. In our tests, r²SCAN's volumes for metals with moments on americium ran from 4 to 15% too large. In our tests against measurement, r²SCAN bound trivalent americium too weakly, by about 0.8 eV for each Am atom, and tetravalent by 0.4. So it can make americium divalent where it really isn't.", "The moments on americium are the spins alone, without the orbital moment. In trivalent americium, the usual kind, the orbital moment cancels the spin, so americium may really have no moment.", "DFT can miss strong correlation in the 5f bands of americium, so the real states at the Fermi level may be quite different.", "r²SCAN+rVV10 can give a metal moments that are too large, or that the real one lacks, and can choose the wrong order."], "caution": "Some of these results are doubtful; see the notes after them.", "values": {"magnetic_order": "antiferromagnetic", "kind_of_order_is_decided_in_this_method": false, "net_moment_μB_per_formula_unit": 0.0, "site_moments_μB": {"Am": [6.01, -6.01], "Se1": [0.06, -0.06]}, "with_spin_orbit": {"sizes_of_spin_moments_μB": {"Am": 5.79}}, "without_it_on_the_same_k_points": {"sizes_of_spin_moments_μB": {"Am": 6.01}}, "list_of_orders": [{"order": "the ground state's order (spins opposed in half of the Am–Am pairs at 8.52 Å and half at 8.73 Å)", "energy_meV_per_magnetic_atom": -5.8}, {"order": "spins opposed in none of the Am–Am pairs at 8.52 Å and all at 8.73 Å", "energy_meV_per_magnetic_atom": -2.1}, {"order": "parallel spins", "energy_meV_per_magnetic_atom": 0}, {"order": "spins opposed in all of the Am–Am pairs at 8.52 Å and half at 8.73 Å", "energy_meV_per_magnetic_atom": 0.8}]}, "structure": {"cell": {"a": 8.518, "c": 12.625}, "sites": [["Tl", "2a", 0, 0, 0], ["Tl", "16i", 0.1485, 0.3499, 0.3441], ["Am", "2b", 0, 0, 0.5], ["Se", "4e", 0, 0, 0.271], ["Se", "8h", 0.1772, 0.3528, 0]], "relaxed_in": "r²SCAN+rVV10", "starting_structure": "a guess, made by putting other elements into another crystal's structure, with its cell estimated from like compounds, by learned potentials and a fit to DFT's volumes"}, "ground_state": {"method": "r²SCAN+rVV10", "program": "dft", "energy_above_hull_meV_per_atom": 11}, "notes_on_the_results": {"notes": ["By their coarse meshes of k-points, the list's energies can be several meV off.", "The magnetic order is undecided, since the lowest states are too close to rank with confidence. One of them has a net moment of 6.1 μB per formula unit, and the values are for another. Spins are opposed in half of the Am–Am pairs at 8.52 Å and in half at 8.72 Å. The spins form alternating (101) layers, 7.1 Å apart. With its spins parallel, the net moment is 6.08 μB per formula unit, which counts the spin outside the spheres too.", "This is the lowest state found from four collinear starts. The list's distances and energies, per Am, are from rougher runs with fewer k-points, on the structure relaxed from parallel spins. With the two compared states relaxed and with the full k-points, this state lies 2.1 meV per Am below parallel spins.", "The ground state's bands, in r²SCAN+rVV10, touch or overlap only slightly, and that functional can close a real gap.", "Spin–orbit coupling takes the ground state's density of states at the Fermi level from 0.09 to 0.18 per eV per atom."]}}